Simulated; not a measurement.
{"formula": "LaP", "space_group": "Fm-3m", "property": "surface energy and work function", "of": {"face": "(1 1 0)", "termination": "half a plane of LaP, with LaP at 2.14 Å beneath it as cut"}, "method": {"name": "r²SCAN+rVV10 on a slab", "program": "dft", "known_error": "In our r²SCAN tests, work functions were 0.2 eV too low on average and up to 0.7 (37 faces of 16 crystals), and five elements' mean surface energies within 21% of measurement; compounds' are untested."}, "notes": ["The surface stress is rough: in our test on one face of a metal, it went from 0.8 to 1.9 N/m with the mesh and the thickness.", "The cut leaves half of one plane on each side, and a face that ends in a whole plane can have very different values.", "The cut breaks 15.5 La–P (3.03 Å) bonds per nm², for the two new faces together.", "The slab is bare and stoichiometric. A learned potential (PET-OMat) chose its cut and starting positions, from which r²SCAN+rVV10 relaxed it. A reconstruction may have been missed, and no other thickness was tried."], "caution": "Some of these results are doubtful; see the notes after them.", "values": {"surface_energy_J_per_m2": 1.18, "work_function_eV": null, "tensile_surface_stress_averaged_over_directions_N_per_m": 0.5, "outer_atoms_move_out_from_slab_middle_A": {"La": -0.22, "P": -0.18}}, "structure": {"cell": {"a": 6.05}, "sites": [["La", "4a", 0, 0, 0], ["P", "4b", 0.5, 0.5, 0.5]], "relaxed_in": "r²SCAN+rVV10", "starting_structure": "a measured one from the Crystallography Open Database", "slab": {"atoms": 28, "thickness_A": 15.0, "surface_cell": {"a": 6.05, "b": 8.56, "gamma": 90.0}}}, "ground_state": {"method": "r²SCAN+rVV10", "program": "dft", "energy_above_hull_meV_per_atom": 0, "magnetic_order": "none"}, "notes_on_the_results": {"notes": ["The crystal has next to no gap, but the slab has one of 0.40 eV, and its Fermi level is taken at the middle of that. So its levels are unreliable, and aren't given as values.", "Another cut of this face gives 1.46 J/m².", "The remaining notes are on the crystal's structure and ground state.", "The ground state's bands, in r²SCAN+rVV10, touch or overlap only slightly, and that functional can close a real gap."]}, "run_times": {"this_property": ["The learned potential PET-OMat, first guess at the structure, which DFT may not use (2 atoms): 6 s on 4 vCPUs (AMD EPYC).", "The learned potential PET-OMat, screening and relaxations of candidate slabs, 3 runs (at most 112 atoms): from 19 s (1 face) to 41 s (8 faces) on 16 vCPUs (Intel Xeon), summing to 80 s.", "r²SCAN+rVV10 relaxation in a fixed cell, 5 runs (cell with vacuum): from 10 s (10 atoms, 81 k-points, 4 steps) to 30 s (28 atoms, 30 k-points, 4 steps) on 16 vCPUs, summing to 1.7 min.", "r²SCAN+rVV10 single point, 5 runs: from 31 s (2 atoms, 3,627 k-points) to 66 s (4 atoms, 1,976 k-points) on 4 vCPUs, summing to 3.6 min.", "r²SCAN+rVV10 single point, 4 runs (cell with vacuum): from 14 s (14 atoms, 117 k-points) to 38 s (28 atoms, 63 k-points) on 16 vCPUs (AMD EPYC), summing to 95 s.", "r²SCAN+rVV10 single point with band energies, 3 runs (cell with vacuum): from 29 s (16 atoms, 104 k-points, bands at 26 k-points) to 38 s (28 atoms, 63 k-points, bands at 16 k-points) on 16 vCPUs (AMD EPYC), summing to 98 s.", "Together these used 1.9 vCPU-hours.", "These runs were for 5 cuts of its faces together."]}}